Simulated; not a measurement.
{"formula": "KTl2PaF8", "space_group": "I-4m2", "property": "effective masses", "method": {"name": "r²SCAN without spin–orbit coupling or phonons, as the bare bands' conductivity masses, averaged over each edge's carriers at 300 K", "program": "The DFT code and BoltzTraP2 26.3.1"}, "notes": ["A carrier's mass is the harmonic mean over directions.", "The distance to the next band is the least at one k-point, among the states within 0.1 eV of the edge.", "A density-of-states mass gives the effective density of states at 300 K, and can lie under the conductivity mass where a band isn't parabolic.", "Values are capped at 50 mₑ. A heavier mass is only rough, and the interpolation's noise can make it far too light.", "In reality an actinide's 5f bands are much changed by spin–orbit coupling and by correlation, which are left out, so the figures for any edge that is made of them are only a rough guide.", "Coordinates of k are in the reciprocal axes of the conventional cell.", "The remaining notes are on the crystal's structure and ground state.", "Few compounds of Pa have been made, so a missing competing phase is likelier than usual.", "Where empty 5f levels set the gap, that in r²SCAN can be far narrower than a hybrid functional's, and we haven't tested it against measurement.", "With spin–orbit coupling a gap in r²SCAN is usually too narrow, so it needn't be nearer the real one than the gap without."], "caution": "Some of these results are doubtful; see the notes after them.", "structure": {"cell": {"a": 6.147, "c": 11.868}, "sites": [["K", "2a", 0, 0, 0], ["Tl", "2b", 0, 0, 0.5], ["Tl", "2c", 0, 0.5, 0.25], ["Pa", "2d", 0, 0.5, 0.75], ["F", "16j", 0.2054, 0.2893, 0.8581]], "relaxed_in": "r²SCAN", "starting_structure": "a calculated one from the Alexandria database"}, "values": {"electron_mass_mₑ": "over 50", "electron_masses_by_direction_mₑ": {"in the ab plane": 44, "along c": "over 50"}, "electron_density_of_states_mass_mₑ": 45, "effective_density_of_conduction_states_at_300_K_per_cm3": 7.5e+21, "conduction_bottom_at": "Γ", "distance_to_the_next_conduction_band_eV": 0.0, "hole_mass_mₑ": 4.7, "hole_masses_by_direction_mₑ": {"in the ab plane": 3.1, "along c": "over 50"}, "hole_density_of_states_mass_mₑ": 7.4, "effective_density_of_valence_states_at_300_K_per_cm3": 5e+20, "valence_top_at": "zone-boundary point k = (0.5, 0.5, 0.5)", "distance_to_the_next_valence_band_eV": 0.2}, "ground_state": {"method": "r²SCAN", "program": "dft", "energy_above_hull_meV_per_atom": 6, "magnetic_order": "none"}, "notes_on_the_results": {"notes": ["Electrons, whose edge lies at Γ: 44.2 mₑ in the ab plane and 200 along c, with a harmonic mean of 60. Their density-of-states mass, with all bands and valleys, is 44.8 mₑ. Two bands meet at the edge, to within 5 meV.", "Holes, whose edge lies at the zone-boundary point k = (0.5, 0.5, 0.5): 3.12 mₑ in the ab plane and 2300 along c, with a harmonic mean of 4.68. Their density-of-states mass, with all bands and valleys, is 7.38 mₑ. At the edge's own wavevector, the next band lies 0.20 eV lower. Among the states within 0.1 eV of the edge, that vertical distance is no smaller."], "on_the_method": {"known_error": "We have no test on bands as narrow as its electrons' and holes', whose masses depend strongly on the functional, and whose real carriers often hop as small polarons."}}, "run_times": {"this_property": ["r²SCAN single point with band energies, 2 runs (12 atoms, 75 k-points): 7 s (bands at 1 k-point) and 9 s (bands at 30 k-points) on 4 vCPUs (AMD EPYC).", "r²SCAN single point with band energies, 3 runs (12 atoms, 75 k-points): from 17 s (bands at 126 k-points) to 39 s (bands at 320 k-points) on 16 vCPUs, summing to 77 s.", "BoltzTraP2, band interpolation and Boltzmann transport (12 atoms, 8 bands, 116 irreducible k-points): 5 s on 4 vCPUs (AMD EPYC).", "Together these used 22 vCPU-minutes."]}}